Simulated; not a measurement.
{"formula": "Mn2Pd8Pt", "space_group": "C2/m", "property": "Bader charges", "method": {"name": "r²SCAN, with Bader's analysis of the density", "program": "our DFT code", "known_error": "In our tests on over 100 crystals, our DFT code's and VASP's mean charges of an element differed by 0.01 e in the median, and by about 0.3 e at most, in perchlorates, where our DFT code's match a calculation with all the electrons."}, "notes": ["Sites are numbered by element in the order of the structure's list, and are given only where an element's atoms differ by 0.05 e or more.", "A Bader charge is not an oxidation state: in a salt it's usually smaller, and in an alloy it also counts how the atoms share the space.", "Our own script averages the atoms' charges, and gives any maximum of the density on a bond between two like atoms of a non-metal or metalloid to those atoms.", "Electrons between the atoms, as in an electride, count as an atom's unless the density has a maximum there.", "The values leave out spin–orbit coupling.", "The remaining notes are on the crystal's structure and ground state.", "r²SCAN can give a metal moments that are too large, or that the real one lacks, and can choose the wrong order."], "structure": {"cell": {"a": 14.02, "b": 3.931, "c": 6.163, "beta": 105.38}, "sites": [["Mn", "4i", 0.275, 0, 0.3552], ["Pd", "4i", 0.0959, 0, 0.4583], ["Pd", "4i", 0.1812, 0, 0.9125], ["Pd", "4i", 0.3584, 0, 0.8053], ["Pd", "4i", 0.4546, 0, 0.2707], ["Pt", "2a", 0, 0, 0]], "relaxed_in": "r²SCAN", "starting_structure": "a calculated one from the Alexandria database"}, "values": {"mean_charges_e": {"Mn": 0.91, "Pd": -0.2, "Pt": -0.25}, "charges_of_unlike_sites_e": {"Pd1": -0.25, "Pd2": -0.22, "Pd3": -0.24, "Pd4": -0.07}, "mean_basin_volumes_Å3": {"Mn": 10.9, "Pd": 15.6, "Pt": 17.2}}, "ground_state": {"method": "r²SCAN", "program": "our DFT code", "energy_above_hull_meV_per_atom": 35, "magnetic_order": "antiferromagnetic"}, "run_times": {"this_property": ["Our DFT code, r²SCAN single point with Bader charges (11 atoms, 600 k-points, spin-polarised): 2.0 min on 16 vCPUs (AMD EPYC)."]}}